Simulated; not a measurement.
{"formula": "ZnBeS2", "space_group": "Pmn2_1", "property": "Seebeck coefficient against doping and temperature", "of": {"carriers": "electrons"}, "method": {"name": "Boltzmann equation at a constant relaxation time, on HSE06's bands with spin–orbit coupling, as our own script fitted them to its levels and r²SCAN's", "program": "The DFT code and BoltzTraP2 26.3.1", "known_error": "In our only tests with gaps over 1 eV in r²SCAN, on three oxides and TiCoSb, whose gaps reach 2.2 eV, it fell short of all 14 measured coefficients, typically by a third."}, "notes": ["BoltzTraP2 interpolated the bands from 333 k-points that symmetry leaves distinct, and misses further points near the edges by about 1 meV.", "Each mass is that of one parabolic band with as many electrons and the same conductivity or Seebeck coefficient.", "The values without an axis are for grains of all orientations side by side.", "While one sign of carrier conducts, the coefficient depends on how the relaxation time changes with energy, and not on its length. The second set of values has scattering in proportion to the density of states, which in doped crystals missed measurements by more, nearly always falling short, and sometimes had the wrong sign.", "Doping only moves the Fermi level in the static crystal's bands, which is crude at 10²¹ per cm³. Phonon drag and polarons are left out, and whether the crystal can be so doped or so heated isn't calculated.", "The remaining notes are on the crystal's structure and ground state.", "The gap in r²SCAN is typically 20 to 30% too narrow, by our tests."], "values": {"net_doping_per_cm3": [1e+18, 1e+19, 1e+20, 1e+21], "seebeck_coefficient_microvolt_per_K": {"300 K": [-390, -203, -90, -27], "600 K": [-512, -319, -161, -55], "900 K": [-589, -394, -215, -82]}, "seebeck_coefficient_with_scattering_by_density_of_states_microvolt_per_K": {"300 K": [-333, -150, -24, -11], "600 K": [-425, -231, -78, -25], "900 K": [-490, -295, -126, -39]}, "seebeck_coefficient_by_axis_microvolt_per_K": {"a": {"300 K": [-389, -201, -86, -27], "600 K": [-507, -314, -156, -55], "900 K": [-584, -388, -210, -83]}, "b": {"300 K": [-388, -200, -81, -26], "600 K": [-501, -308, -150, -53], "900 K": [-576, -380, -203, -79]}, "c": {"300 K": [-399, -214, -117, -29], "600 K": [-547, -355, -192, -59], "900 K": [-624, -428, -242, -86]}}, "conductivity_over_relaxation_time_1e18_per_ohm_m_s": {"300 K": [0.071, 0.71, 6.8, 59], "600 K": [0.069, 0.69, 6.7, 59], "900 K": [0.067, 0.67, 6.5, 58]}, "conductivity_over_relaxation_time_by_axis_1e18_per_ohm_m_s": {"a": {"300 K": [0.075, 0.74, 6.9, 56], "600 K": [0.071, 0.7, 6.6, 55], "900 K": [0.067, 0.66, 6.4, 55]}, "b": {"300 K": [0.11, 1.1, 9.5, 68], "600 K": [0.098, 0.97, 8.9, 68], "900 K": [0.09, 0.89, 8.4, 67]}, "c": {"300 K": [0.033, 0.33, 4.1, 54], "600 K": [0.038, 0.39, 4.5, 53], "900 K": [0.044, 0.45, 4.8, 52]}}, "fermi_level_above_the_conduction_band_bottom_eV": {"300 K": [-0.05, 0.02, 0.15, 0.47], "600 K": [-0.16, -0.04, 0.13, 0.46], "900 K": [-0.31, -0.12, 0.09, 0.45]}, "conductivity_mass_in_electron_masses": {"300 K": [0.39, 0.4, 0.41, 0.48], "600 K": [0.41, 0.41, 0.42, 0.48], "900 K": [0.42, 0.42, 0.43, 0.49]}, "seebeck_mass_in_electron_masses": {"300 K": [0.45, 0.46, 0.68, 0.91], "600 K": [0.58, 0.59, 0.73, 0.94], "900 K": [0.7, 0.71, 0.78, 0.96]}, "highest_power_factor_over_relaxation_time_1e10_W_per_m_K2_s": {"300 K": 6.5, "600 K": 21, "900 K": 41}, "doping_at_that_power_factor_per_cm3": {"300 K": 2e+20, "600 K": 3e+20, "900 K": 5e+20}, "seebeck_coefficient_at_that_power_factor_microvolt_per_K": {"300 K": -67, "600 K": -104, "900 K": -115}, "with_a_coefficient_of_at_least_100_microvolt_per_K": {"highest_power_factor_over_relaxation_time_1e10_W_per_m_K2_s": {"300 K": 4.6}, "doping_at_that_power_factor_per_cm3": {"300 K": 7e+19}, "seebeck_coefficient_at_that_power_factor_microvolt_per_K": {"300 K": -100}}, "gap_of_these_bands_eV": 3.89}, "structure": {"cell": {"a": 3.614, "b": 7.277, "c": 5.126}, "sites": [["Zn", "2a", 0, 0.1368, 0], ["Be", "2a", 0, 0.6152, 0.0033], ["S", "2a", 0, 0.393, 0.2715], ["S", "2a", 0, 0.859, 0.2216]], "relaxed_in": "r²SCAN", "starting_structure": "a calculated one from the Alexandria database"}, "ground_state": {"method": "r²SCAN", "program": "dft", "energy_above_hull_meV_per_atom": 25, "magnetic_order": "none"}, "notes_on_the_results": {"notes": ["The bands are r²SCAN's, corrected by a fit to HSE06's own levels at 64 k-points. Near the edges the fit misses a point that is left out of it by about 1 meV, on average.", "The bands have a gap of 3.89 eV, against a gap of 3.30 eV in r²SCAN with spin–orbit coupling.", "Within 0.3 eV of their bottom, the conduction bands have minima at Γ (one valley) and at the zone-boundary point k = (0.5, 0, 0) (one valley, shared by 2 bands, 0.14 eV higher). Here k is in the reciprocal axes of the conventional cell. Valleys with a barrier of under 15 meV between them count as one.", "The highest power factor is sought among the dopings of 10¹⁷ to 10²¹ per cm³ that give the coefficient the carriers' own sign, and leave the Fermi level within 0.5 eV of the gap. At 300 K its coefficient is under 100 μV/K in size, so the carriers' own conduction of heat would leave a poor thermoelectric."]}, "run_times": {"this_property": ["r²SCAN+SOC single point with band energies, 3 runs (8 atoms, 80 k-points): from 12 s (bands at 60 k-points) to 30 s (bands at 152 k-points) on 16 vCPUs (Intel Xeon), summing to 55 s.", "r²SCAN+SOC single point with band energies, 2 runs (8 atoms, 80 k-points, bands at 16 k-points): 24 to 25 s each on 4 vCPUs (Intel Xeon).", "Gaussian-process model of a hybrid's correction to the bands, 3 runs: 1 to 2 s each on 4 vCPUs (AMD EPYC), summing to 4 s.", "HSE06+SOC single point with band energies, 2 runs (8 atoms, 54 k-points, light settings): 74 s (bands at 20 k-points) and 93 s (bands at 28 k-points) on 16 vCPUs (Intel Xeon).", "BoltzTraP2, band interpolation and Boltzmann transport (8 atoms, 12 bands, 333 irreducible k-points): 5 s on 4 vCPUs (AMD EPYC).", "BoltzTraP2, band interpolation and search for valleys (8 atoms, 12 bands, 333 irreducible k-points): 3 s on 4 vCPUs (AMD EPYC).", "Together these used 63 vCPU-minutes."]}}